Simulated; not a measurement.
{"material": "amorphous SiO₂/largely crystalline HfO₂ with an oxide layer of 50% Nb and 50% Tl", "family": "dipole layers between amorphous silica and largely crystalline hafnia", "design": {"dopant": "Nb", "codopant": "Tl", "share": 50}, "added_cations_1e14_per_cm2": {"Nb": 3.63, "Tl": 3.63}, "method": "Learned potentials made this structure. NEP89 quenched the two films, and PET-MAD relaxed them, and then, with every mass set to 25 u, melted the middle of the stack at 5000 K, held it at 3200 K for 4.5 ps, cooled it to 1400 K in 9 ps and then to 100 K, and relaxed it. r²SCAN at 500 eV (PAW, Γ point, dipole correction) then relaxed it for up to 12 steps, towards 0.12 eV/Å. Atoms tagged 0 stayed where the potentials put them, and those tagged 2 moved as one body. The undoped stacks' and crystalline oxides' values were calculated beforehand in the DFT code, with the same PAW files. A threshold shift is the vacuum step of a blank, which is the same stack with a layer of HfO₂, less this stack's.", "check_against_measurements": "This method missed its check: for six elements, differences between mean shifts were 0.32 V off, where 0.25 was allowed and predicting no change gives 0.44. That supports a large change's direction, and not its size. The other quantities are unchecked. No measured shift was compared for Nb. No measured shift was compared for Tl.", "limits": "There is no silicon channel, gate metal or fixed charge, and the layer was put at the interface by hand. The potentials have no explicit long-range electrostatics. PET-MAD's energies favour large dipoles more than r²SCAN's do, so it probably exaggerates differences between layers. The slab's free faces can set its gap. The melt's height is fixed by an assumed volume for each oxide, which the added thickness mostly repeats.", "note": "This is one small glass. Its step scatters from glass to glass by 0.6 to 1.2 V, depending on the layer, so only the mean of many is a prediction. A state's shares are as the DFT code divides it among the atoms, and another division would give other shares.", "zero_of_the_shifts": "The blank only adds HfO₂ to HfO₂, which should shift nothing, yet its vacuum step lies 0.26 ± 0.05 V from that of the stack with no layer, for an unknown cause. So the zero of these shifts is unsure by about that much, and those from the blank were mostly more negative than the measured ones.", "threshold_shift_of_all_cells_V": {"mean": -0.577, "standard_error": 0.077, "cells": 125, "mean_from_the_stack_with_no_layer": -0.313}, "r2SCAN": {"vacuum_step_hafnia_less_silica_eV": -0.778, "slab_gap_eV": 3.14, "highest_filled_state_shares": {"Si": 0.0, "O": 0.58, "Hf": 0.03, "Nb": 0.02, "Tl": 0.38}, "lowest_empty_state_shares": {"Si": 0.02, "O": 0.33, "Hf": 0.02, "Nb": 0.59, "Tl": 0.04}, "threshold_shift_V": -0.595, "largest_force_left_eV_per_angstrom": 0.059, "dopants": {"Nb": {"effective_coordination_number": 4.89, "oxygen_bond_angstrom": 1.952, "share_of_its_oxygens_on_Si": 0.29, "share_of_its_oxygens_on_Hf": 0.76}, "Tl": {"effective_coordination_number": 3.64, "oxygen_bond_angstrom": 2.67, "share_of_its_oxygens_on_Si": 0.27, "share_of_its_oxygens_on_Hf": 0.8}}, "Si_O_Si_bridges": 42, "oxygens_on_one_Si": 12, "O_O_bonds": 0}, "structure_from_the_learned_potentials": {"cell_angstrom": [10.5, 10.5, 29.0], "elements": "Si Si Si O Si O Si O O O O Si Si Si Si O O Si O Si Si O O Si O Si O O Si O O Si O Si O Si Si O Si Si Si O O O O O O O O Si O O O O Si O O O O O O O O O O O O O O O O O O Hf Hf O O O O O O O O O Hf O O O O O O O O Hf O O O Hf O Hf O O Hf O Hf Hf Hf O O O Hf O O Hf Hf O O Hf O O Hf Hf O O O Hf Hf O O Hf Hf O Hf O O O O Hf Hf O O Hf O O Nb Tl O O Nb O O Nb Nb Tl Tl Tl O O O O O O O O", "tags": "10111100011101110101110110100110100001000111000001010100100100000101011121111211211122212221211122121122112222222211222211212111121121211212122111111111111111111111", "positions_angstrom": [[1.23, 8.353, 11.51], [4.583, 10.281, 5.973], [4.454, 6.39, 10.294], [8.892, 0.411, 12.148], [10.3, 9.002, 18.71], [5.065, 2.83, 11.526], [7.96, 3.932, 8.359], [3.571, 0.845, 5.215], [2.392, 4.998, 7.477], [8.551, 7.37, 12.696], [5.772, 7.016, 9.483], [8.002, 4.353, 11.468], [2.43, 1.911, 5.732], [2.251, 1.528, 10.827], [4.332, 3.277, 10.165], [2.957, 0.642, 9.66], [4.439, 0.126, 7.576], [9.621, 6.464, 11.865], [9.932, 1.533, 7.231], [6.253, 2.068, 12.32], [7.93, 0.122, 10.88], [6.981, 5.595, 11.577], [4.771, 2.489, 8.754], [10.49, 0.513, 12.266], [4.637, 4.826, 10.016], [3.667, 1.329, 8.377], [3.035, 6.72, 9.62], [2.744, 3.464, 5.304], [8.448, 7.494, 6.53], [6.247, 9.913, 18.924], [0.665, 1.249, 10.954], [3.612, 7.319, 6.26], [0.653, 6.908, 12.077], [7.721, 10.218, 5.791], [0.664, 5.128, 5.611], [2.115, 6.365, 8.308], [6.062, 6.389, 7.998], [6.543, 0.814, 11.325], [2.249, 4.91, 5.852], [8.604, 1.15, 8.085], [9.87, 1.815, 5.627], [2.725, 3.042, 10.418], [9.122, 6.815, 10.312], [8.229, 3.908, 9.94], [9.361, 3.34, 5.29], [0.924, 1.578, 5.162], [7.606, 2.42, 7.9], [9.434, 7.773, 7.808], [8.337, 8.736, 5.489], [10.158, 7.407, 9.193], [4.711, 6.505, 7.138], [5.959, 1.805, 13.875], [7.852, 10.403, 7.404], [10.323, 7.535, 18.033], [9.651, 4.77, 6.034], [9.295, 4.494, 7.606], [0.631, 6.179, 8.848], [6.132, 10.405, 5.446], [3.072, 6.178, 5.204], [7.537, 3.084, 12.334], [4.128, 8.732, 5.674], [7.008, 7.414, 7.224], [8.808, 6.131, 5.699], [6.715, 4.896, 7.988], [2.352, 7.602, 7.27], [0.498, 1.243, 13.588], [8.712, 0.802, 5.048], [0.446, 9.462, 12.382], [2.51, 1.845, 7.359], [8.729, 0.791, 9.639], [2.756, 8.506, 11.917], [9.419, 4.884, 12.108], [8.604, 1.613, 23.879], [3.435, 6.553, 19.762], [7.616, 0.803, 18.092], [0.865, 4.755, 16.865], [4.407, 9.744, 16.679], [8.573, 3.364, 21.924], [7.261, 0.074, 16.162], [9.945, 4.807, 20.241], [0.919, 8.599, 23.952], [2.14, 3.027, 14.388], [7.012, 2.034, 19.658], [3.414, 3.301, 18.137], [4.728, 5.101, 22.408], [8.607, 8.606, 23.888], [8.571, 10.352, 21.932], [1.139, 9.803, 18.191], [5.848, 3.355, 22.112], [3.358, 1.606, 23.89], [8.576, 6.863, 21.923], [6.745, 4.597, 19.728], [0.603, 6.858, 22.123], [2.632, 3.242, 20.0], [8.982, 2.358, 18.163], [5.65, 4.852, 17.427], [3.359, 8.596, 23.879], [7.317, 6.854, 23.505], [8.974, 9.823, 18.437], [9.984, 5.11, 22.41], [4.227, 10.272, 14.047], [4.833, 7.018, 11.723], [7.312, 3.359, 23.505], [3.324, 6.835, 21.93], [6.727, 6.114, 18.343], [5.428, 3.15, 18.859], [9.984, 8.604, 22.421], [3.318, 10.358, 21.934], [3.319, 3.346, 21.925], [3.357, 5.092, 23.885], [9.984, 1.607, 22.417], [0.917, 1.607, 23.947], [0.914, 5.107, 23.942], [7.315, 10.356, 23.513], [2.462, 0.401, 17.046], [5.929, 1.944, 17.251], [0.596, 3.357, 22.126], [2.068, 10.353, 23.522], [6.168, 8.602, 23.936], [0.597, 10.354, 22.139], [8.426, 3.581, 19.661], [5.462, 0.706, 15.557], [6.163, 5.106, 23.934], [0.301, 8.865, 20.27], [8.604, 5.114, 23.875], [0.091, 5.632, 18.447], [4.208, 8.415, 13.345], [6.259, 8.745, 12.791], [4.355, 2.094, 20.222], [2.067, 6.849, 23.515], [2.037, 10.171, 20.181], [3.553, 8.605, 20.166], [4.727, 1.606, 22.414], [3.62, 1.696, 15.789], [6.165, 1.612, 23.938], [1.309, 1.99, 16.975], [5.436, 7.225, 19.48], [4.735, 8.6, 22.412], [2.414, 3.579, 16.35], [5.843, 10.356, 22.128], [2.98, 7.748, 14.878], [2.068, 3.353, 23.513], [5.849, 6.851, 22.114], [4.301, 4.846, 20.271], [2.438, 1.212, 14.093], [0.58, 8.129, 15.064], [1.82, 10.288, 15.255], [3.344, 7.275, 17.808], [4.173, 6.842, 16.035], [1.494, 1.591, 20.184], [7.628, 9.063, 10.519], [4.803, 8.969, 18.475], [6.941, 7.607, 11.583], [9.652, 2.796, 15.779], [6.312, 4.381, 14.893], [7.713, 8.251, 15.461], [0.622, 8.493, 9.969], [2.891, 1.121, 12.249], [8.604, 5.255, 18.085], [3.656, 5.114, 15.709], [5.372, 7.125, 14.581], [1.863, 5.267, 19.499], [3.479, 0.058, 18.788], [5.862, 7.605, 17.104]]}, "structure_after_r2SCAN": {"cell_angstrom": [10.5, 10.5, 29.0], "elements": "Si Si Si O Si O Si O O O O Si Si Si Si O O Si O Si Si O O Si O Si O O Si O O Si O Si O Si Si O Si Si Si O O O O O O O O Si O O O O Si O O O O O O O O O O O O O O O O O O Hf Hf O O O O O O O O O Hf O O O O O O O O Hf O O O Hf O Hf O O Hf O Hf Hf Hf O O O Hf O O Hf Hf O O Hf O O Hf Hf O O O Hf Hf O O Hf Hf O Hf O O O O Hf Hf O O Hf O O Nb Tl O O Nb O O Nb Nb Tl Tl Tl O O O O O O O O", "tags": "10111100011101110101110110100110100001000111000001010100100100000101011121111211211122212221211122121122112222222211222211212111121121211212122111111111111111111111", "positions_angstrom": [[1.186, 8.374, 11.492], [4.583, 10.281, 5.973], [4.445, 6.387, 10.289], [8.83, 0.43, 12.133], [10.083, 8.899, 18.675], [5.004, 2.848, 11.534], [7.96, 3.932, 8.359], [3.571, 0.845, 5.215], [2.392, 4.998, 7.477], [8.514, 7.382, 12.69], [5.758, 7.016, 9.479], [7.95, 4.361, 11.477], [2.43, 1.911, 5.732], [2.211, 1.537, 10.807], [4.3, 3.282, 10.157], [2.948, 0.648, 9.658], [4.439, 0.126, 7.576], [9.578, 6.471, 11.852], [9.932, 1.533, 7.231], [6.182, 2.079, 12.337], [7.86, 0.134, 10.878], [6.937, 5.611, 11.581], [4.771, 2.489, 8.754], [10.429, 0.537, 12.218], [4.62, 4.827, 9.99], [3.667, 1.329, 8.377], [3.027, 6.72, 9.615], [2.744, 3.464, 5.304], [8.448, 7.494, 6.53], [6.024, 9.801, 18.963], [0.62, 1.257, 10.904], [3.612, 7.319, 6.26], [0.606, 6.931, 12.062], [7.721, 10.218, 5.791], [0.664, 5.128, 5.611], [2.115, 6.365, 8.308], [6.062, 6.389, 7.998], [6.481, 0.839, 11.32], [2.249, 4.91, 5.852], [8.604, 1.15, 8.085], [9.87, 1.815, 5.627], [2.689, 3.048, 10.384], [9.108, 6.816, 10.294], [8.197, 3.911, 9.947], [9.361, 3.34, 5.29], [0.924, 1.578, 5.162], [7.606, 2.42, 7.9], [9.434, 7.773, 7.808], [8.337, 8.736, 5.489], [10.153, 7.4, 9.189], [4.711, 6.505, 7.138], [5.858, 1.782, 13.883], [7.852, 10.403, 7.404], [10.122, 7.423, 18.008], [9.651, 4.77, 6.034], [9.295, 4.494, 7.606], [0.629, 6.176, 8.842], [6.132, 10.405, 5.446], [3.072, 6.178, 5.204], [7.466, 3.099, 12.348], [4.128, 8.732, 5.674], [7.008, 7.414, 7.224], [8.808, 6.131, 5.699], [6.715, 4.896, 7.988], [2.352, 7.602, 7.27], [0.404, 1.277, 13.542], [8.712, 0.802, 5.048], [0.39, 9.488, 12.34], [2.51, 1.845, 7.359], [8.686, 0.777, 9.636], [2.708, 8.519, 11.9], [9.373, 4.894, 12.106], [8.342, 1.502, 23.876], [3.19, 6.457, 19.757], [7.391, 0.71, 18.128], [0.63, 4.645, 16.849], [4.238, 9.672, 16.675], [8.311, 3.252, 21.922], [7.086, 0.013, 16.173], [9.713, 4.704, 20.24], [0.657, 8.488, 23.95], [2.054, 3.01, 14.377], [6.767, 1.941, 19.685], [3.176, 3.192, 18.143], [4.466, 4.99, 22.406], [8.345, 8.494, 23.886], [8.309, 10.241, 21.93], [0.901, 9.723, 18.145], [5.586, 3.243, 22.11], [3.096, 1.494, 23.888], [8.314, 6.752, 21.92], [6.51, 4.507, 19.765], [0.341, 6.746, 22.121], [2.371, 3.156, 20.002], [8.778, 2.219, 18.21], [5.415, 4.757, 17.454], [3.097, 8.485, 23.876], [7.055, 6.743, 23.502], [8.732, 9.684, 18.404], [9.722, 4.998, 22.407], [4.109, 10.241, 14.043], [4.786, 7.016, 11.723], [7.05, 3.248, 23.502], [3.062, 6.724, 21.928], [6.49, 6.007, 18.375], [5.187, 3.054, 18.899], [9.722, 8.493, 22.419], [3.056, 10.247, 21.931], [3.057, 3.234, 21.922], [3.095, 4.981, 23.882], [9.722, 1.496, 22.414], [0.655, 1.496, 23.944], [0.652, 4.996, 23.94], [7.053, 10.245, 23.51], [2.253, 0.314, 17.016], [5.729, 1.86, 17.279], [0.334, 3.246, 22.124], [1.806, 10.241, 23.52], [5.906, 8.491, 23.934], [0.335, 10.243, 22.136], [8.191, 3.486, 19.667], [5.297, 0.664, 15.569], [5.901, 4.994, 23.932], [0.061, 8.779, 20.24], [8.342, 5.002, 23.873], [-0.154, 5.517, 18.427], [4.116, 8.379, 13.361], [6.19, 8.719, 12.875], [4.093, 1.989, 20.223], [1.805, 6.737, 23.513], [1.798, 10.074, 20.169], [3.301, 8.51, 20.164], [4.465, 1.495, 22.412], [3.452, 1.627, 15.816], [5.903, 1.5, 23.935], [1.094, 1.899, 16.904], [5.176, 7.124, 19.491], [4.473, 8.489, 22.41], [2.215, 3.527, 16.357], [5.581, 10.244, 22.126], [2.846, 7.753, 14.859], [1.806, 3.242, 23.511], [5.587, 6.74, 22.111], [4.047, 4.737, 20.254], [2.322, 1.195, 14.081], [0.417, 8.066, 14.973], [1.656, 10.246, 15.192], [3.132, 7.208, 17.8], [3.986, 6.801, 16.032], [1.259, 1.489, 20.173], [7.546, 9.071, 10.551], [4.574, 8.886, 18.486], [6.882, 7.624, 11.635], [9.449, 2.593, 15.769], [6.21, 4.356, 14.968], [7.573, 8.213, 15.56], [0.606, 8.503, 9.944], [2.819, 1.136, 12.24], [8.359, 5.134, 18.086], [3.432, 5.081, 15.728], [5.219, 7.03, 14.588], [1.619, 5.169, 19.475], [3.242, -0.041, 18.773], [5.656, 7.509, 17.119]]}, "run_times": ["melt and quench of 2 cells with the learned potential PET-MAD, 64 runs (164 atoms): 2,164 to 11,485 s each on 4 vCPUs (AMD EPYC, Intel Xeon).", "r²SCAN relaxation, 126 runs (164 atoms): 118 to 1,470 s each on 16 vCPUs (AMD EPYC, Intel Xeon).", "HSE06 single point, 4 runs (164 atoms): 446 to 1,003 s each on 16 vCPUs (AMD EPYC, Intel Xeon)."]}